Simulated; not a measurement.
{"formula": "Ag0.1Cu0.9AlO2", "space_group": "R-3m", "property": "random alloy", "of": {"alloy": "Ag1-xCuxAlO2", "x": 0.9}, "method": {"name": "r²SCAN on a special quasirandom cell of 120 atoms, at 0 K and without the entropy of mixing; the gap is HSE06's without spin–orbit coupling, self-consistent on one k-point, plus what a dense mesh adds in the end members, and with degenerate band edges averaged", "program": "The DFT code, and icet 4.0 for the arrangement", "known_error": "In our tests on 80 compounds of Cu or Ag, HSE06 missed the measured gap by 0.35 eV on average, and was usually too narrow."}, "notes": ["In our tests two codes' mixing energies differed by up to 1.3 meV per atom, which here would be 0.06 eV in the interaction parameter.", "The cell holds only 3 Ag atoms, so it is a rough stand-in for a random alloy.", "The distances are means over each shared site's 2 nearest atoms.", "The formation energy is relative to fcc Ag, fcc Cu, fcc Al and O₂ molecules.", "r²SCAN binds monovalent Cu in oxides too weakly against divalent Cu and the metal, by about 0.1 eV for each Cu atom in our test against measurement. So it makes Cu₂O unstable against CuO and Cu, though the real one is stable.", "Coordinates of k are in the reciprocal axes of the conventional cell."], "caution": "Some of these results are doubtful; see the notes after them.", "structure": {"cell": {"a": 2.848, "c": 17.092}, "sites": [[{"Ag": 0.1, "Cu": 0.9}, "3a", 0, 0, 0], ["Al", "3b", 0, 0, 0.5], ["O", "6c", 0, 0, 0.1103]], "relaxed_in": "r²SCAN", "starting_structure": "one between the relaxed AgAlO2 and CuAlO2, both begun in the structure of AgAlO2, which is a calculated one from the Materials Cloud three-dimensional crystals database, as copied in the data set Massive Atomic Diversity"}, "values": {"band_gap_eV": 3.36, "band_gap_with_spin_orbit_eV": 3.35, "gap_type": null, "bowing_at_this_x_eV": null, "end_members_gaps_in_this_structure_eV": {"AgAlO2": 2.8, "CuAlO2": 3.5}, "mixing_energy_meV_per_atom": 4.9, "interaction_parameter_eV_per_shared_site": 0.22, "formation_energy_eV_per_atom": -2.272, "density_g_per_cm3": 5.27, "volume_Å3_per_atom": 10.0, "volume_above_vegards_law_percent": 0.0, "mean_nearest_neighbour_distances_Å": {"Ag–O": 2.03, "Cu–O": 1.87}}, "ground_state": {"method": "r²SCAN", "program": "dft", "energy_above_hull_meV_per_atom": 10}, "notes_on_the_results": {"notes": ["The valence top has only 49% of its weight near k = (0.2, 0.4, 1), unlike an end member's, so the gap counts as neither direct nor indirect. It may be narrower in a larger cell.", "The bowing has no value, since a band edge is unlike the end members'. Taken as they stand, the gaps would give 0.74 eV.", "Among measured and predicted phases the hull is of CuAlO2 (P6_3/mmc), Al2O3 (R-3c), CuO (C2/c) and Ag, and lies 5 meV per atom below the end members in this structure, from which the mixing energy is taken.", "The structure is the supercell's average, in AgAlO2's symmetry, and the atoms lie up to 0.15 Å from its sites. A learned potential took the relaxation's first steps, and DFT finished it."]}, "run_times": {"this_property": ["r²SCAN single point, 3 runs (4 atoms): from 5 s (1,024 k-points) to 6 s (240 k-points) on 4 vCPUs (AMD EPYC), summing to 17 s.", "r²SCAN relaxation (4 atoms, 256 k-points, 5 steps): 5 s on 4 vCPUs (AMD EPYC).", "r²SCAN single point with band energies, 2 runs (4 atoms, 256 k-points): 4 s (bands at 155 k-points) and 4 s (bands at 28 k-points) on 4 vCPUs (AMD EPYC).", "The learned potential PET-MAD, first guess at the structure, which DFT may not use (4 atoms): 14 s on 4 vCPUs (Intel Xeon).", "r²SCAN single point, 3 runs (4 atoms): from 3 s (240 k-points) to 4 s (1,323 k-points) on 4 vCPUs (AMD EPYC), summing to 11 s.", "r²SCAN relaxation (4 atoms, 256 k-points, 6 steps): 4 s on 4 vCPUs (AMD EPYC).", "r²SCAN relaxation (120 atoms, 2×2×2 k-mesh, 3 steps): 62 s on 16 vCPUs (Intel Xeon).", "r²SCAN single point with band energies, 4 runs (4 atoms): from 2 s (30 k-points, bands at 7 k-points) to 3 s (256 k-points, bands at 50 k-points) on 4 vCPUs (AMD EPYC), summing to 10 s.", "r²SCAN single point with band energies (120 atoms, 1 k-point, bands at 25 k-points): 3.0 min on 16 vCPUs (Intel Xeon).", "The learned potential PET-MAD, relaxations of the shaken end members, with the choice of their supercell (120 atoms): 45 s on 4 vCPUs (AMD EPYC).", "HSE06 single point with band energies, 4 runs (4 atoms, bands at 7 k-points): from 8 s (256 k-points) to 8 s (30 k-points) on 16 vCPUs (Intel Xeon), summing to 32 s.", "icet and the learned potential PET-MAD, search for a special quasirandom structure, and its relaxation to start DFT from (120 atoms): 35 s on 4 vCPUs (AMD EPYC).", "r²SCAN+SOC single point with band energies, 2 runs (4 atoms, 30 k-points, bands at 7 k-points): 3 s each on 4 vCPUs (AMD EPYC).", "HSE06 single point with unfolded bands (120 atoms, 1 k-point, bands at 7 k-points): 29 min on 16 vCPUs (AMD EPYC).", "Together these used 9.2 vCPU-hours.", "Its runs, timed or not, include those on its pure end members."]}}